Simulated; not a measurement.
{"property": "XPS core-level shifts at a defect", "host": "Hf₀.₅Zr₀.₅O₂ in hafnia's polar orthorhombic form, with Hf and Zr in alternate (001) planes", "formula": "HfZrO4", "space_group": "Pc", "defect": "Ta on a site of Hf next to an interstitial H", "symbol": "Ta_Hf–H_i(-2)", "charge": -2, "series": ["Core-level shifts of Ta in Hf₀.₅Zr₀.₅O₂ in hafnia's polar orthorhombic form, with Hf and Zr in alternate (001) planes", "Core-level shifts of the host's atoms around a guest on a site of Hf next to an interstitial H in Hf₀.₅Zr₀.₅O₂ in hafnia's polar orthorhombic form, with Hf and Zr in alternate (001) planes"], "method": "Every value is calculated by DFT, and not measured, in the plane-wave PAW program VASP 6.6.1. The cell has 144 sites, on a lattice from r²SCAN in our DFT code, with one mean-value k-point, a cutoff of 410 eV and the PAW files H, Hf_sv_GW, O, Ta_pv and Zr_sv. The start is the lowest state of this charge in an earlier search of many sites, shapes and spins, in r²SCAN and HSE06. Its relaxation is in the meta-GGA r²SCAN, as a closed shell. That state's bonds, charges and core levels are used to choose at most three atoms, within 5.5 Å of the defect. On that structure, r²SCAN, the screened hybrid HSE06 and the GGA PBEsol give each one's binding energy as the difference of two total energies (ΔSCF), without and with a whole core hole. Its electron leaves the cell, the valence electrons relax, and the atoms and the other core electrons are held. The hole has no spin, and there is no spin–orbit coupling. Such an energy holds a constant of the PAW file, so only its shift is given, from a reference in the same supercell. Our own code aligns each cell with the perfect one by its far atoms' core levels, and takes out the potential of a charged defect's images, as Kumagai and Oba's point charges (Phys. Rev. B 89, 195205) in the crystal's calculated static permittivity. Bader charges are from critic2, with the smooth valence density summed in the whole density's basins, so they can differ from all-electron ones. The warm-ups start from neutral atoms' density, which in a charged cell draws a harmless warning from VASP's mixer (BRMIX).", "definitions": "A positive shift is to a higher binding energy. It's that between two peaks of one sample, with one Fermi level, in the limit of few defects. A defect that moves the Fermi level also moves all the peaks together, which isn't counted. A charged defect's own potential is counted, with no screening by free carriers or by a nearby defect of the other sign. The initial-state part is from the Kohn–Sham core level in the ground state, and the screening part is the rest, which is negative where the electrons screen the hole better than at the reference. The final state is the one that an SCF with a closed shell reached, and there are no satellites, widths or intensities. Few atoms lie beside a dilute defect, so a shift doesn't show that its peak could be seen. A small v is a vacancy.", "lab_check": "This method missed its lab check, whose mark was a mean miss of 25%. On 36 shifts of a host's atom with one or two known bonds changed, r²SCAN's mean miss was 0.63 eV, or 56% of the measured shifts' mean size (59% in HSE06 and 52% in PBEsol). Of the 34 that were measured at 0.3 eV or more, it gave 33 the right sign and 1 almost no shift, but it gave the smaller shift of Si–H in silicon the wrong sign. All are lines of O, C, Si, Ge or As, so no metal's line was checked, and none was measured at a lone defect in a bulk crystal. They are of the same bond at a surface, at an interface or in a film, where its strain, screening and charge differ. Our shift was too large in 13 of the 14 where our defect was charged (mostly O–H), and too small in 15 of the 22 where it was neutral. On 6 shifts between two forms of a guest, mostly in heavily doped or implanted samples, r²SCAN's mean miss was 2.55 eV (89%), with every sign right. Most of that miss is from two shifts in SiO₂ between forms of opposite charge, which it made about 2.5 times too large.", "known_error": "In our tests in r²SCAN, a cell about twice as large moved 35 shifts at 16 charged defects by a mean 0.02 eV (1.5% of their mean size) and at most 0.08, and 12 shifts at 6 neutral ones by a mean 0.04 eV (6%) and at most 0.15, at a deep defect in silicon. A cutoff of 600 eV with harder PAW files for the light elements moved 20 shifts by a mean 0.01 eV (0.7%). Like atoms' core levels in the perfect cells differ by up to 0.04 eV, and mostly by under 0.01, so a shift of under 0.1 eV means little. Searching 61 defects again, with three times the random moves, found a lower state at 7 of their 183 stable charges (4%).", "notes": ["H has no core level.", "In our test on one pair of gas molecules, the frozen core of this PAW file for Ta made the Ta 4f shift 16% larger than all-electron ΔSCF's in PySCF.", "In our tests on a few gas molecules, this PAW file for Hf, with its frozen core, made Hf 4f shifts from the HfO₂ molecule's line about 0.3 eV (19%) larger than all-electron ΔSCF's in PySCF."], "lines": [{"line": "Ta 4f", "atom": "Ta1", "which": "the defect's own Ta", "neighbours_in_r²SCAN": "1 H at 1.79 Å and 6 O at 2.07 to 2.27 Å", "Bader_charge_in_r²SCAN_e": 2.17, "against": "the line of Ta_Hf(+1) in the same crystal", "shift_eV": {"r²SCAN": -2.64, "HSE06": -2.96, "PBEsol": -2.29}, "agreement_between_methods": "The three methods agree on the sign. They span 0.67 eV, or 25% of their mean size.", "parts_in_r²SCAN_eV": {"initial_state": -2.11, "screening": -0.53}, "alignment_and_images_included_in_r²SCAN_eV": -0.39, "reference_sites_in_r²SCAN": [{"neighbours": "7 O at 1.93 to 2.21 Å", "Bader_charge_e": 2.94}]}, {"line": "O 1s", "atom": "O11", "which": "the O whose bonds the defect changes most, or one of several such, which is on or near a site of its own, 2.3 Å from the nearest part of the defect", "neighbours_in_r²SCAN": "2 Zr at 2.16 to 2.29 Å, 1 Hf at 2.23 Å and 1 Ta at 2.27 Å", "Bader_charge_in_r²SCAN_e": -1.33, "against": "the line of O on the same kind of site in the perfect crystal", "shift_eV": {"r²SCAN": -0.6, "HSE06": -0.63, "PBEsol": -0.54}, "shift_from_the_mean_line_of_all_its_sites_eV": {"r²SCAN": -0.38, "HSE06": -0.4, "PBEsol": -0.31}, "agreement_between_methods": "The three methods agree on the sign. They span 0.09 eV, or 15% of their mean size.", "parts_in_r²SCAN_eV": {"initial_state": -0.41, "screening": -0.19}, "alignment_and_images_included_in_r²SCAN_eV": -0.29, "reference_sites_in_r²SCAN": [{"is_this_atom's": true, "share": 0.25, "neighbours": "2 Hf at 2.12 to 2.24 Å and 2 Zr at 2.15 to 2.26 Å", "Bader_charge_e": -1.34, "shift_from_the_mean_eV": 0.21}, {"share": 0.25, "neighbours": "2 Hf at 2.13 to 2.25 Å and 2 Zr at 2.13 to 2.26 Å", "Bader_charge_e": -1.34, "shift_from_the_mean_eV": 0.23}, {"share": 0.25, "neighbours": "2 Hf at 2.04 to 2.13 Å and 1 Zr at 2.17 Å", "Bader_charge_e": -1.32, "shift_from_the_mean_eV": -0.22}, {"share": 0.25, "neighbours": "2 Zr at 2.04 to 2.16 Å and 1 Hf at 2.13 Å", "Bader_charge_e": -1.32, "shift_from_the_mean_eV": -0.22}]}, {"line": "Hf 4f", "atom": "Hf5", "which": "the Hf whose bonds the defect changes most, or one of several such, which is on or near a site of its own, 2.1 Å from the nearest part of the defect", "neighbours_in_r²SCAN": "7 O at 2.07 to 2.33 Å and 1 H at 2.11 Å", "Bader_charge_in_r²SCAN_e": 2.57, "against": "the line of Hf in the perfect crystal", "shift_eV": {"r²SCAN": -0.69, "HSE06": -0.69, "PBEsol": -0.68}, "agreement_between_methods": "The three methods agree on the sign. They span 0.01 eV, or 1% of their mean size.", "parts_in_r²SCAN_eV": {"initial_state": -0.29, "screening": -0.4}, "alignment_and_images_included_in_r²SCAN_eV": -0.29, "reference_sites_in_r²SCAN": [{"neighbours": "7 O at 2.04 to 2.25 Å", "Bader_charge_e": 2.66}]}], "structure_in_r²SCAN": {"shape": "One Ta lies 0.53 Å from a 7-fold site of Hf, with 1 H at 1.79 Å and 6 O at 2.07 to 2.27 Å. One H lies between the sites, with 1 Ta at 1.79 Å, 4 O at 2.09 to 2.23 Å, 1 Hf at 2.11 Å and 1 Zr at 2.16 Å. Those two atoms are 1.79 Å apart. Of the host's other atoms, these have drawn together: O–Hf from 3.44 to 2.73 Å.", "largest_force_eV_per_Å": 0.02, "triplet_above_the_closed_shell_at_this_structure_and_k_point_eV": 0.67, "nearest_and_most_shifted_atoms": {"columns": "atom, x, y and z (Å from the defect's middle), Bader charge (e), and initial-state shift (eV; Hf 4f, O 1s, Ta 4f and Zr 3d) from its own site in the perfect crystal, or for one of the defect's own atoms from its reference", "rows": ["Ta1 -0.122 -0.858 -0.224 +2.17 -2.11", "H2 0.123 0.858 0.224 -0.49 –", "O3 1.146 0.059 -1.573 -1.29 +0.02", "O4 0.824 2.730 0.819 -1.32 -0.37", "Hf5 2.049 1.483 -0.376 +2.57 -0.29", "O6 -0.207 -0.444 1.879 -1.29 -0.04", "O7 -1.451 0.418 -1.296 -1.30 -0.26", "O8 0.740 -2.539 0.766 -1.32 -0.12", "Zr9 -0.779 1.550 2.057 +2.61 -0.12", "O10 0.541 -2.360 -1.707 -1.35 -0.21", "O11 -1.836 -2.060 0.653 -1.33 -0.41", "O12 0.516 2.611 -1.715 -1.34 -0.38", "O13 2.598 0.712 1.503 -1.34 -0.14", "O14 -1.838 2.929 0.747 -1.34 -0.28", "O15 -2.595 0.615 1.315 -1.32 -0.17", "Zr16 1.786 -1.096 2.041 +2.43 -1.04", "O17 -2.241 -2.293 -1.910 -1.28 -0.74", "Zr18 1.799 -1.129 -3.129 +2.65 -0.43", "O19 3.425 2.960 0.785 -1.34 -0.41", "Hf20 -3.126 -3.458 -0.510 +2.65 -0.44", "O21 0.604 -2.566 3.339 -1.34 -0.43", "Zr22 -3.439 -1.096 -3.031 +2.65 -0.41"]}, "references": {"Ta_Hf(+1)": "One Ta lies on a 7-fold site of Hf, with 7 O at 1.93 to 2.21 Å."}, "primitive_cell_Å": ["0.0000 5.0511 0.0000", "-0.0077 0.0000 5.0781", "5.2654 0.0000 -0.0080"], "supercell_matrix": [[-2, 1, -1], [1, -2, -1], [-1, -2, 1]], "nearest_image_Å": 12.5}, "run_times": ["r²SCAN relaxation in VASP, with core levels and a triplet's single point, 2 runs (144 to 145 atoms): 897 to 1,055 s each on 16 vCPUs (Intel Xeon).", "r²SCAN relaxation of the perfect cell in VASP, with core levels (144 atoms): 748 s on 16 vCPUs (AMD EPYC).", "r²SCAN single point in VASP, and its Bader charges in critic2, 3 runs (144 to 145 atoms): 243 to 354 s each on 16 vCPUs (AMD EPYC, Intel Xeon).", "r²SCAN single points without a core hole and with each, in VASP, from a semilocal warm-up, 4 runs (144 to 145 atoms): 438 to 1,071 s each on 16 vCPUs (AMD EPYC, Intel Xeon).", "HSE06 single point without a core hole, in VASP, from a semilocal warm-up, 3 runs (144 to 145 atoms): 1,146 to 1,345 s each on 16 vCPUs (AMD EPYC, Intel Xeon).", "HSE06 single point with a core hole, in VASP, from a semilocal warm-up, 9 runs (144 to 145 atoms): 953 to 2,047 s each on 16 vCPUs (AMD EPYC, Intel Xeon).", "PBEsol single points without a core hole and with each, in VASP, from a semilocal warm-up, 4 runs (144 to 145 atoms): 208 to 763 s each on 16 vCPUs (AMD EPYC, Intel Xeon).", "PBEsol single point without a core hole, in VASP, from a semilocal warm-up (144 atoms): 122 s on 16 vCPUs (AMD EPYC)."]}